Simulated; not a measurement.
{"formula": "C", "space_group": "Fd-3m", "property": "point defect", "of": {"defect": "interstitial Cr"}, "method": {"name": "DD-RSH-CAM supercell at one k-point, with the atoms relaxed from where r²SCAN left them after a search in PBEsol, and corrected for its size, with r²SCAN's changes of energy in a larger supercell of 280 atoms", "program": "VASP 6.6.1, with our DFT code for the band gap and the permittivities, and pydefect 0.10.1 for the correction", "known_error": "Only four levels of V to Ni in semiconductors were checked, which were 0.5 eV from measured ones on average and up to 1.2; those tests had no larger supercell and no relaxation in the hybrid. This method failed a later check on impurities of many sorts, though it would have passed without the cases in Ge. It missed 6 of 24 measured levels, and we allowed at most a fifth. With each missed one put at a band edge, it was off by 19% of the gap on average, and a guess of mid-gap by 28%. That leaves out 82 more, which it hadn't settled or hadn't been run for. Of the 17 in hosts other than Ge it missed 3, and was off by 14%, against that guess's 25%."}, "notes": ["Where Cr has a partly filled d or f shell, its levels are less sure, since its starting structures and spins come from semilocal functionals, and a hybrid too can misplace such a shell.", "Only its likeliest places were calculated, so a lower one may have been missed. Only the nearest neighbours are listed, so longer bonds may be left out.", "The remaining notes are on the crystal's structure and ground state.", "A real form can lie above another if it is made at high pressure or temperature. DFT can also misrank two forms, as r²SCAN puts rutile above anatase, and hcp Co above bcc.", "The gap in r²SCAN is typically 20 to 30% too narrow, by our tests."], "caution": "Some of these results are doubtful; see the notes after them.", "values": {"host_band_gap_eV": 5.58, "stable_charges": [2, 1, 0, -1], "transition_levels": [{"charges": "+2/+1", "above_valence_band_eV": 0.46, "below_conduction_band_eV": 5.11}, {"charges": "+1/0", "above_valence_band_eV": 1.63, "below_conduction_band_eV": 3.95}, {"charges": "0/-1", "above_valence_band_eV": 3.89, "below_conduction_band_eV": 1.69}], "capture_of_a_carrier": {"charge_before": -1, "captures": "hole", "zero_phonon_line_eV": 3.89, "relaxation_energy_eV": 0.16, "mean_phonon_energy_meV": 96, "huang_rhys_factor": null, "classical_barrier_to_nonradiative_capture_eV": 21.69, "emission_peak_if_radiative_eV": 3.73, "emission_width_at_300_K_eV": 0.3}}, "structure": {"origin_choice": 2, "cell": {"a": 3.56}, "sites": [["C", "8a", 0.125, 0.125, 0.125]], "relaxed_in": "r²SCAN", "starting_structure": "a measured one from the Crystallography Open Database"}, "ground_state": {"method": "r²SCAN", "program": "our DFT code", "energy_above_hull_meV_per_atom": 113, "magnetic_order": "none"}, "notes_on_the_results": {"notes": ["Charges from +4 to −4 were calculated, in a supercell of 128 atoms whose images lie 10.1 Å apart. There, at one mean-value k-point, away from Γ, VASP relaxed 23 defect structures with PBEsol, and then, with r²SCAN, the best at each charge that the defect held. A relaxation stops, often at its first step in the second functional, once it is predicted to gain under 4 meV more in the first or 8 meV in the second, and that gain is counted. One that runs out of steps may have up to 50 meV left. The size correction (after Kumagai and Oba) uses a static permittivity of 5.8.", "VASP then relaxed the perfect cell and seven of the defect's structures in DD-RSH-CAM, on the same lattice. The perfect cell's atoms hardly moved. The valence-band top is the perfect cell's highest level, moved by r²SCAN's step from its k-point to the true top, and the gap of 5.6 eV is DD-RSH-CAM's by our DFT code. DD-RSH-CAM's share of exact exchange falls from 100% at short range to 17% at long range, which is the inverse of the crystal's electronic permittivity, and is half way between at 0.3 Å.", "With r²SCAN, VASP also relaxed the states that are stable or nearly so in a larger supercell, of 280 atoms whose images lie 12.8 Å apart, and corrected them likewise. That changed their energies by −0.26 eV at +2, −0.24 eV at +1, −0.23 eV at 0, −0.30 eV at −1 and −0.46 eV at −2. DD-RSH-CAM wasn't run in that cell, and its energies at those charges are given the same changes. A still larger cell might move a level by up to as much again, either way.", "As the Fermi level rises through the gap, the defect's charge goes from +2 to +1, then 0, then −1. (+2/+1) lies 0.46 eV above the valence-band top and 5.11 eV below the conduction-band bottom. (+1/0) lies 1.63 eV above the valence-band top and 3.95 eV below the conduction-band bottom. (0/−1) lies 3.89 eV above the valence-band top and 1.69 eV below the conduction-band bottom.", "Counting from the valence-band top, the study from r²SCAN's energies, in HSE06's gap of 5.3 eV, has (+2/+1) at 0.61 eV; (+1/0) at 1.33 eV; (0/−1) at 3.80 eV; (−1/−2) at 5.25 eV. That puts (+2/+1) 4.70 eV, (+1/0) 3.97 eV, (0/−1) 1.50 eV and (−1/−2) 0.05 eV below HSE06's conduction-band bottom.", "At a charge of +2, it has 10 C at 1.73 to 1.99 Å. At a charge of +1, with one unpaired electron and 67% of the atoms' spin on one Cr, it has 10 C at 1.72 to 2.00 Å. At a charge of 0, it has 10 C at 1.72 to 1.99 Å. At a charge of −1, with one unpaired electron and 67% of the atoms' spin on one Cr, it has 10 C at 1.76 to 2.06 Å.", "At a charge of −2 it can rearrange, but the best such structure that was found misses being stable by 0.13 eV where it comes nearest: it has 10 C at 1.75 to 2.03 Å.", "The defect's own relaxation in DD-RSH-CAM gained 0.05 eV at +2, 0.03 eV at +1, 0.03 eV at 0, 0.11 eV at −1, 0.02 eV at −2, 0.04 eV at −3 and 0.03 eV at −4.", "At a charge of −1 the defect can capture a hole from the valence-band top, which frees 3.89 eV. The atoms then move, by 1.5 amu^½ Å in mass-weighted distance, and give 0.16 eV to phonons, so the emission peaks at 3.73 eV. By the forces that set off that motion, the phonons' mean energy is 96 meV, and so the Huang–Rhys factor is 1.7. That makes the band 0.29 eV wide at half its height in the cold, and 0.30 eV at 300 K. The two states' parabolas cross 21.7 eV up, which is the classical barrier to capture without light. Any error in DD-RSH-CAM's gap passes into these energies. Stiff modes rule the phonons' mean energy, and far softer ones the atoms' motion, so that Huang–Rhys factor can't be trusted. This isn't the light of a transition within Cr's own d or f shells, which wasn't calculated. This hybrid's light wasn't checked against measurement.", "In r²SCAN another spin lay about as low at a charge of −2. The hybrid may not have been run with that spin, so such a charge may be more stable than it seems here.", "The functionals r²SCAN, HSE06 and DD-RSH-CAM agree that this defect can turn positive (a donor level) or negative (an acceptor level), but not on its charges: in r²SCAN it is stable at a charge of +2, +1, 0, −1 and −2; in HSE06 and DD-RSH-CAM at +2, +1, 0 and −1. A level counts here however deep it is, and needn't dope the crystal. Of the levels that can be compared, (+2/+1) differs most: r²SCAN, HSE06 and DD-RSH-CAM put it 12%, 7% and 8% of the way up their gaps, and differ by 5% of the gap. These results aren't independent: each hybrid starts from r²SCAN's structures and spins and tries no other charge, and r²SCAN takes HSE06's band edges.", "Across a series of dopants between the atoms in this crystal, r²SCAN, HSE06 and DD-RSH-CAM mostly agree on the trend of the levels that all three give as values. Among 16 dopants, 144 pairs of those levels have the same charges and lie at least 5% of the gap apart in some functional, and all three put 138 of these pairs in the same order. That leaves out any level that one of them doesn't settle, on which they may agree less. On whether a dopant can turn positive, negative, both or neither anywhere in the gap, they agree for 16 of the 16 whose stable charges all three give.", "The remaining notes are on the crystal's structure and ground state.", "Another structure of this formula, a measured one (COD 1200018) in space group R-3m, whose strongest bonds, judged by their lengths, form layers, lies 113 meV per atom below the crystal."]}, "run_times": {"this_property": ["Our DFT code, r²SCAN DFPT permittivity and Born charges with their ground state (2 atoms, 9×9×9 k-mesh, further k-points of its own for the field's response): 3 s on 4 vCPUs (Intel Xeon 6975P-C).", "Our DFT code, RPA@r²SCAN dielectric matrix at one q-point with its ground state (2 atoms, 3×3×3 k-mesh, 101 empty bands, 150 eV screening cutoff): 1 s on 4 vCPUs (AMD EPYC).", "Our DFT code, DD-RSH-CAM single point (2 atoms, 432 k-points): 1 s on 16 vCPUs (AMD EPYC).", "Our DFT code, DD-RSH-CAM's screened stand-in single point with band energies (2 atoms, 432 k-points, bands at 2 k-points): 2 s on 16 vCPUs (AMD EPYC).", "Our DFT code, r²SCAN single point (2 atoms, 9×9×9 k-mesh): 3 s on 4 vCPUs (AMD EPYC).", "Our DFT code, HSE06 single point with band energies (2 atoms, 432 k-points, bands at 2 k-points): 3 s on 16 vCPUs (Intel Xeon).", "Our DFT code, r²SCAN single point with band energies (2 atoms, 12×12×12 k-mesh, bands at 4 k-points): 2 s on 4 vCPUs (AMD EPYC).", "Our DFT code, r²SCAN DFPT Γ-point phonons, permittivity and Born charges with their ground state (2 atoms, 9×9×9 k-mesh, further k-points of its own for the field's response): 4 s on 4 vCPUs (AMD EPYC).", "pydefect, finite-size charge corrections, 40 runs: 2 to 4 s each on 4 vCPUs, summing to 1.8 min.", "Its runs, timed or not, include those on the perfect crystal, and the semilocal search for the defect's structures."]}}